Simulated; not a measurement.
{"formula": "La3Ru", "space_group": "Pnma", "property": "Raman spectrum", "method": {"name": "harmonic modes at Γ, from force constants by perturbation theory in r²SCAN", "program": "The DFT code, with our own scripts for the modes and their symmetries", "known_error": "In our tests on 8 metals, half of 23 measured Raman lines were met within 2.1%, but three were 13 to 15% off."}, "notes": ["The lines' areas aren't calculated.", "The k-points can move a metal's low modes far: in our tests a denser mesh raised one by half in one metal, and made a large imaginary one real in another."], "caution": "Some of these results are doubtful; see the notes after them.", "values": {"lines_allowed_by_symmetry": 24, "strongest_line_cm-1": null, "strongest_line_percent_of_area": null, "strongest_line_efficiency_1e-9_per_cm_per_sr": null, "total_efficiency_1e-9_per_cm_per_sr": null, "lines": [{"frequency_cm-1": 31, "symmetry": "B3g", "kinetic_energy_and_motion": "Ru 62%, La 38%"}, {"frequency_cm-1": 41, "symmetry": "B2g", "kinetic_energy_and_motion": "Ru 62%, La 38%"}, {"frequency_cm-1": 43, "symmetry": "B1g", "kinetic_energy_and_motion": "La 95%"}, {"frequency_cm-1": 44, "symmetry": "Ag", "kinetic_energy_and_motion": "La 59%, Ru 41%"}, {"frequency_cm-1": 46, "symmetry": "B1g", "kinetic_energy_and_motion": "La 85%"}, {"frequency_cm-1": 48, "symmetry": "Ag", "kinetic_energy_and_motion": "La 90%"}, {"frequency_cm-1": 51, "symmetry": "B3g", "kinetic_energy_and_motion": "La 73%, Ru 27%"}, {"frequency_cm-1": 55, "symmetry": "B2g", "kinetic_energy_and_motion": "La 88%"}, {"frequency_cm-1": 59, "symmetry": "Ag", "kinetic_energy_and_motion": "La 62%, Ru 38%"}, {"frequency_cm-1": 66, "symmetry": "B1g", "kinetic_energy_and_motion": "La 88%"}, {"frequency_cm-1": 69, "symmetry": "B3g", "kinetic_energy_and_motion": "La 99%"}, {"frequency_cm-1": 72, "symmetry": "Ag", "kinetic_energy_and_motion": "La 57%, Ru 43%"}, {"frequency_cm-1": 83, "symmetry": "B2g", "kinetic_energy_and_motion": "Ru 58%, La 42%"}, {"frequency_cm-1": 86, "symmetry": "Ag", "kinetic_energy_and_motion": "La 86%"}, {"frequency_cm-1": 86, "symmetry": "B1g", "kinetic_energy_and_motion": "La 92%"}, {"frequency_cm-1": 92, "symmetry": "Ag", "kinetic_energy_and_motion": "La 64%, Ru 36%"}, {"frequency_cm-1": 94, "symmetry": "B2g", "kinetic_energy_and_motion": "La 93%"}, {"frequency_cm-1": 99, "symmetry": "B3g", "kinetic_energy_and_motion": "La 100%"}, {"frequency_cm-1": 101, "symmetry": "B2g", "kinetic_energy_and_motion": "La 96%"}, {"frequency_cm-1": 105, "symmetry": "B1g", "kinetic_energy_and_motion": "Ru 60%, La 40%"}, {"frequency_cm-1": 109, "symmetry": "B3g", "kinetic_energy_and_motion": "La 91%"}, {"frequency_cm-1": 112, "symmetry": "B2g", "kinetic_energy_and_motion": "Ru 55%, La 45%"}, {"frequency_cm-1": 126, "symmetry": "Ag", "kinetic_energy_and_motion": "La 81%, Ru 19%"}, {"frequency_cm-1": 139, "symmetry": "B2g", "kinetic_energy_and_motion": "La 99%"}], "optical_modes_by_where_symmetry_allows_them": {"Raman": "7Ag + 5B1g + 7B2g + 5B3g", "infrared": "6B1u + 4B2u + 6B3u", "neither Raman nor infrared": "5Au"}}, "structure": {"cell": {"a": 7.256, "b": 10.032, "c": 6.846}, "sites": [["La", "4c", 0.0735, 0.25, 0.1301], ["La", "8d", 0.1567, 0.0652, 0.672], ["Ru", "4c", 0.3733, 0.25, 0.9517]], "relaxed_in": "r²SCAN", "starting_structure": "a calculated one from the Materials Project"}, "ground_state": {"method": "r²SCAN", "program": "dft", "energy_above_hull_meV_per_atom": 25, "magnetic_order": "none", "kind_of_order_is_decided_in_this_method": false}, "notes_on_the_results": {"notes": ["In r²SCAN the crystal has no gap, so any laser would be in resonance.", "A separate calculation of its harmonic spectrum, by frozen waves, found no imaginary mode at its own wavevectors."]}, "run_times": {"this_property": ["r²SCAN DFPT Γ-point phonons with their ground state (16 atoms, 200 k-points): 93 min on 16 vCPUs (Intel Xeon)."]}}